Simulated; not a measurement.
{"series": "On α-AlF₃(01-12) at its fivefold site, one Al atom takes one I after another", "what_changes": "their number", "about": "These values are gathered from the members' own records, and the series may have further members that aren't given here. A pair of members is compared in the methods that have both. The methods disagree on it if two put it in opposite orders, each by more than any stated margin, and it's otherwise too close to tell if one is within that margin. Signs are counted likewise. A percentage is null where the mean size is within the margin. Agreement between methods doesn't show that they're right.", "quantities": [{"quantity": "the energy of the whole removal from this site, in eV", "methods_and_checks": ["A model of a step in thermal atomic layer etching. Materials and reagents are varied systematically, so this pair needn't be a known or workable etch. Each value is the energy of its equation's right side less the left, so a large positive one is a very unfavourable step. What isn't in square brackets is a gas. Each gas is the one written molecule, though some would condense or form dimers, as those of Al and Ga do strongly. Plane-wave PAW DFT, with no zero-point terms. Learned potentials proposed the structures, r²SCAN+rVV10 converged them, and any other method is a single point on those. RPBE has no dispersion term, so can put a state that dispersion binds, as it does a large adsorbed molecule, far too high. This sort missed our check against the temperatures at which chlorosilanes and TiCl₄ begin to etch fluoride powders, which tests only an order. Over 17 cases, the energy of an atom's whole removal from one flat face in r²SCAN+rVV10 put 28 of 38 like pairs (74%) in the measured order, where the mark was 75% and chance gives 50%. Those cases rest on seven slabs, and no other ligand or sort of surface was tested. With two or more ligands on the atom, one search alone can miss a far lower form. "], "members": [{"member": "1", "note": "[surface] + HI → [vacancy] + AlF₂I + HF. In r²SCAN+rVV10 the vacancy can heal by 0.7 eV.", "r²SCAN+rVV10": 6.01, "HSE06-D3(BJ)": 5.45, "rev-vdW-DF2": 5.1, "RPBE": 3.51, "ωB97M-V": 5.78}, {"member": "2", "note": "[surface] + 2 HI → [vacancy] + AlFI₂ + 2 HF. In r²SCAN+rVV10 the vacancy can heal by 0.7 eV. Its own record lists a doubt.", "r²SCAN+rVV10": 6.34, "HSE06-D3(BJ)": 5.64, "rev-vdW-DF2": 5.45, "RPBE": 3.79, "ωB97M-V": 6.11}, {"member": "3", "note": "[surface] + 3 HI → [vacancy] + AlI₃ + 3 HF. In r²SCAN+rVV10 the vacancy can heal by 0.7 eV. Its own record lists a doubt.", "r²SCAN+rVV10": 6.65, "HSE06-D3(BJ)": 5.79, "rev-vdW-DF2": 5.77, "RPBE": 4.06, "ωB97M-V": 6.43}], "agreement": {"margin": 0.03, "all methods but RPBE": {"on_each_member's_sign": {"agree": 3, "disagree": 0}, "on_each_pair's_order": {"agree": 3, "disagree": 0}}, "all methods": {"on_each_member's_sign": {"agree": 3, "disagree": 0}, "on_each_pair's_order": {"agree": 3, "disagree": 0}}, "HSE06-D3(BJ) against r²SCAN+rVV10": {"on_each_member's_sign": {"agree": 3, "disagree": 0}, "on_each_pair's_order": {"agree": 3, "disagree": 0}, "mean_difference": -0.707, "mean_absolute_difference_as_percent_of_the_mean_size": 11.2, "mean_absolute_difference_in_changes_between_members_as_percent_of_their_mean_size": 46.9}, "rev-vdW-DF2 against r²SCAN+rVV10": {"on_each_member's_sign": {"agree": 3, "disagree": 0}, "on_each_pair's_order": {"agree": 3, "disagree": 0}, "mean_difference": -0.893, "mean_absolute_difference_as_percent_of_the_mean_size": 14.1, "mean_absolute_difference_in_changes_between_members_as_percent_of_their_mean_size": 4.7}, "ωB97M-V against r²SCAN+rVV10": {"on_each_member's_sign": {"agree": 3, "disagree": 0}, "on_each_pair's_order": {"agree": 3, "disagree": 0}, "mean_difference": -0.227, "mean_absolute_difference_as_percent_of_the_mean_size": 3.6, "mean_absolute_difference_in_changes_between_members_as_percent_of_their_mean_size": 1.6}, "RPBE against r²SCAN+rVV10": {"on_each_member's_sign": {"agree": 3, "disagree": 0}, "on_each_pair's_order": {"agree": 3, "disagree": 0}, "mean_difference": -2.55, "mean_absolute_difference_as_percent_of_the_mean_size": 40.2, "mean_absolute_difference_in_changes_between_members_as_percent_of_their_mean_size": 14.1}}}, {"quantity": "the energy of the whole removal from the bulk crystal, in eV", "methods_and_checks": ["A model of a step in thermal atomic layer etching. Materials and reagents are varied systematically, so this pair needn't be a known or workable etch. Each value is the energy of its equation's right side less the left, so a large positive one is a very unfavourable step. What isn't in square brackets is a gas. Each gas is the one written molecule, though some would condense or form dimers, as those of Al and Ga do strongly. Plane-wave PAW DFT, with no zero-point terms. Learned potentials proposed the structures, r²SCAN+rVV10 converged them, and any other method is a single point on those. RPBE has no dispersion term, so can put a state that dispersion binds, as it does a large adsorbed molecule, far too high. This sort missed our check against the temperatures at which chlorosilanes and TiCl₄ begin to etch fluoride powders, which tests only an order. Over 17 cases, the energy of an atom's whole removal from one flat face in r²SCAN+rVV10 put 28 of 38 like pairs (74%) in the measured order, where the mark was 75% and chance gives 50%. Those cases rest on seven slabs, and no other ligand or sort of surface was tested. With two or more ligands on the atom, one search alone can miss a far lower form. "], "members": [{"member": "1", "note": "[Al's share of the crystal] + HI → AlF₂I + HF.", "r²SCAN+rVV10": 3.75, "HSE06-D3(BJ)": 3.35, "rev-vdW-DF2": 3.18, "RPBE": 2.09, "ωB97M-V": 3.58}, {"member": "2", "note": "[Al's share of the crystal] + 2 HI → AlFI₂ + 2 HF. Its own record lists a doubt.", "r²SCAN+rVV10": 4.07, "HSE06-D3(BJ)": 3.54, "rev-vdW-DF2": 3.52, "RPBE": 2.37, "ωB97M-V": 3.91}, {"member": "3", "note": "[Al's share of the crystal] + 3 HI → AlI₃ + 3 HF. Its own record lists a doubt.", "r²SCAN+rVV10": 4.39, "HSE06-D3(BJ)": 3.7, "rev-vdW-DF2": 3.84, "RPBE": 2.64, "ωB97M-V": 4.22}], "agreement": {"margin": 0.03, "all methods but RPBE": {"on_each_member's_sign": {"agree": 3, "disagree": 0}, "on_each_pair's_order": {"agree": 3, "disagree": 0}}, "all methods": {"on_each_member's_sign": {"agree": 3, "disagree": 0}, "on_each_pair's_order": {"agree": 3, "disagree": 0}}, "HSE06-D3(BJ) against r²SCAN+rVV10": {"on_each_member's_sign": {"agree": 3, "disagree": 0}, "on_each_pair's_order": {"agree": 3, "disagree": 0}, "mean_difference": -0.54, "mean_absolute_difference_as_percent_of_the_mean_size": 13.3, "mean_absolute_difference_in_changes_between_members_as_percent_of_their_mean_size": 45.3}, "rev-vdW-DF2 against r²SCAN+rVV10": {"on_each_member's_sign": {"agree": 3, "disagree": 0}, "on_each_pair's_order": {"agree": 3, "disagree": 0}, "mean_difference": -0.557, "mean_absolute_difference_as_percent_of_the_mean_size": 13.7, "mean_absolute_difference_in_changes_between_members_as_percent_of_their_mean_size": 3.1}, "ωB97M-V against r²SCAN+rVV10": {"on_each_member's_sign": {"agree": 3, "disagree": 0}, "on_each_pair's_order": {"agree": 3, "disagree": 0}, "mean_difference": -0.167, "mean_absolute_difference_as_percent_of_the_mean_size": 4.1, "mean_absolute_difference_in_changes_between_members_as_percent_of_their_mean_size": 1.6}, "RPBE against r²SCAN+rVV10": {"on_each_member's_sign": {"agree": 3, "disagree": 0}, "on_each_pair's_order": {"agree": 3, "disagree": 0}, "mean_difference": -1.7, "mean_absolute_difference_as_percent_of_the_mean_size": 41.9, "mean_absolute_difference_in_changes_between_members_as_percent_of_their_mean_size": 14.1}}}, {"quantity": "the energy of the whole removal from this site by that reagent, in eV", "methods_and_checks": ["A model of a step in thermal atomic layer etching. Materials and reagents are varied systematically, so this pair needn't be a known or workable etch. Each value is the energy of its equation's right side less the left, so a large positive one is a very unfavourable step. What isn't in square brackets is a gas. Each gas is the one written molecule, though some would condense or form dimers, as those of Al and Ga do strongly. Plane-wave PAW DFT, with no zero-point terms. Learned potentials proposed the structures, r²SCAN+rVV10 converged them, and any other method is a single point on those. RPBE has no dispersion term, so can put a state that dispersion binds, as it does a large adsorbed molecule, far too high. This sort missed our check against the temperatures at which chlorosilanes and TiCl₄ begin to etch fluoride powders, which tests only an order. Over 17 cases, the energy of an atom's whole removal from one flat face in r²SCAN+rVV10 put 28 of 38 like pairs (74%) in the measured order, where the mark was 75% and chance gives 50%. Those cases rest on seven slabs, and no other ligand or sort of surface was tested. With two or more ligands on the atom, one search alone can miss a far lower form. "], "members": [{"member": "1", "note": "[surface] + SiI₄ → [vacancy] + AlF₂I + SiFI₃. In r²SCAN+rVV10 the vacancy can heal by 0.7 eV.", "r²SCAN+rVV10": 5.44, "HSE06-D3(BJ)": 5.07, "rev-vdW-DF2": 4.6, "RPBE": 3.03, "ωB97M-V": 5.21}, {"member": "2", "note": "[surface] + 2 SiI₄ → [vacancy] + AlFI₂ + 2 SiFI₃. In r²SCAN+rVV10 the vacancy can heal by 0.7 eV. Its own record lists a doubt.", "r²SCAN+rVV10": 5.19, "HSE06-D3(BJ)": 4.89, "rev-vdW-DF2": 4.44, "RPBE": 2.82, "ωB97M-V": 4.96}, {"member": "3", "note": "[surface] + 3 SiI₄ → [vacancy] + AlI₃ + 3 SiFI₃. In r²SCAN+rVV10 the vacancy can heal by 0.7 eV. Its own record lists a doubt.", "r²SCAN+rVV10": 4.94, "HSE06-D3(BJ)": 4.67, "rev-vdW-DF2": 4.27, "RPBE": 2.61, "ωB97M-V": 4.71}], "agreement": {"margin": 0.03, "all methods but RPBE": {"on_each_member's_sign": {"agree": 3, "disagree": 0}, "on_each_pair's_order": {"agree": 3, "disagree": 0}}, "all methods": {"on_each_member's_sign": {"agree": 3, "disagree": 0}, "on_each_pair's_order": {"agree": 3, "disagree": 0}}, "HSE06-D3(BJ) against r²SCAN+rVV10": {"on_each_member's_sign": {"agree": 3, "disagree": 0}, "on_each_pair's_order": {"agree": 3, "disagree": 0}, "mean_difference": -0.313, "mean_absolute_difference_as_percent_of_the_mean_size": 6.0, "mean_absolute_difference_in_changes_between_members_as_percent_of_their_mean_size": 20.0}, "rev-vdW-DF2 against r²SCAN+rVV10": {"on_each_member's_sign": {"agree": 3, "disagree": 0}, "on_each_pair's_order": {"agree": 3, "disagree": 0}, "mean_difference": -0.753, "mean_absolute_difference_as_percent_of_the_mean_size": 14.5, "mean_absolute_difference_in_changes_between_members_as_percent_of_their_mean_size": 34.0}, "ωB97M-V against r²SCAN+rVV10": {"on_each_member's_sign": {"agree": 3, "disagree": 0}, "on_each_pair's_order": {"agree": 3, "disagree": 0}, "mean_difference": -0.23, "mean_absolute_difference_as_percent_of_the_mean_size": 4.4, "mean_absolute_difference_in_changes_between_members_as_percent_of_their_mean_size": 0.0}, "RPBE against r²SCAN+rVV10": {"on_each_member's_sign": {"agree": 3, "disagree": 0}, "on_each_pair's_order": {"agree": 3, "disagree": 0}, "mean_difference": -2.37, "mean_absolute_difference_as_percent_of_the_mean_size": 45.7, "mean_absolute_difference_in_changes_between_members_as_percent_of_their_mean_size": 16.0}}}]}